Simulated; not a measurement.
{"formula": "KAmSe4", "space_group": "P4/nbm", "property": "Bader charges", "method": {"name": "r²SCAN+rVV10, with Bader's analysis of the density", "program": "our DFT code", "known_error": "In our tests on over 100 crystals, our DFT code's and VASP's mean charges of an element differed by 0.01 e in the median, and by about 0.3 e at most, in perchlorates, where our DFT code's match a calculation with all the electrons."}, "notes": ["A Bader charge is not an oxidation state: in a salt it's usually smaller, and in an alloy it also counts how the atoms share the space.", "Our own script averages the atoms' charges, and gives any maximum of the density on a bond between two like atoms of a non-metal or metalloid to those atoms.", "Electrons between the atoms, as in an electride, count as an atom's unless the density has a maximum there.", "The values leave out spin–orbit coupling.", "The remaining notes are on the crystal's structure and ground state.", "Nearly all the compounds of Am from which the hull is built are copies of like elements' compounds, so a missing competing phase is likelier than usual.", "A partly filled 5f shell has several states in r²SCAN, and a calculation can end in one that is up to 0.1 eV per atom above the lowest, with another gap and another ranking of the magnetic orders. In our tests against measurement, r²SCAN bound trivalent americium too weakly, by about 0.8 eV for each Am atom, and tetravalent by 0.4. So it can make americium divalent where it really isn't.", "The ground state's moments on americium are the spins alone, without the orbital moments that spin–orbit coupling brings. In trivalent americium, the usual kind, the orbital moment cancels the spin, so americium may really have no moment.", "r²SCAN puts the filled 5f levels of americium too high and the empty ones too low, which can close a gap, and then makes its magnetic order unreliable.", "r²SCAN+rVV10 can give a metal moments that are too large, or that the real one lacks, and can choose the wrong order."], "caution": "The crystal's structure or ground state is in some doubt; see the notes after the results.", "values": {"mean_charges_e": {"K": 0.81, "Am": 1.59, "Se": -0.6}, "mean_basin_volumes_Å3": {"K": 21.4, "Am": 20.6, "Se": 30.2}}, "structure": {"origin_choice": 2, "cell": {"a": 6.253, "c": 8.326}, "sites": [["K", "2a", 0.25, 0.25, 0], ["Am", "2b", 0.25, 0.25, 0.5], ["Se", "8m", 0.1149, 0.8851, 0.2832]], "relaxed_in": "r²SCAN+rVV10", "starting_structure": "a calculated one, made by putting other elements into a structure from the Materials Project or the Crystallography Open Database, with its cell estimated from like compounds, by learned potentials and a fit to DFT's volumes"}, "ground_state": {"method": "r²SCAN+rVV10", "program": "our DFT code", "energy_above_hull_meV_per_atom": 0, "magnetic_order": "ferromagnetic", "kind_of_order_is_decided_in_this_method": false}, "notes_on_the_results": {"notes": ["The remaining notes are on the crystal's structure and ground state.", "The magnetic order is undecided, since the lowest states are too close to rank with confidence.", "Spin–orbit coupling takes the ground state's density of states at the Fermi level from 0.32 to 0.58 per eV per atom. So large a change may come from a sharp peak, and is then unreliable."]}, "run_times": {"this_property": ["Our DFT code, r²SCAN+rVV10 single point with Bader charges (12 atoms, 256 k-points, spin-polarised): 41 s on 16 vCPUs (Intel Xeon)."]}}